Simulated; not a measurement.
{"title": "Selective deposition: a molecule's loss from a full layer of SiPh(OMe)₃ [trimethoxy(phenyl)silane] on amorphous SiO₂ with 4.1 OH per nm², by heat", "notation": "A star marks what is bound to the surface. Where an atom or a bond is called the face's, it may be the layer's.", "scope": "Only a few sorts of loss were searched, and “the by-product” is whatever leaves the layer. The molecule's going back as it came isn't among them. A step that takes a proton of the face's was tried only for a molecule with one nearby. No other isomer of what leaves was searched.", "series": [{"series": "Selective deposition: a molecule's loss from a layer of SiPh(OMe)₃ [trimethoxy(phenyl)silane] on each surface, by heat", "what_changes": "the surface"}, {"series": "Selective deposition: a molecule's loss from a layer of each inhibitor on amorphous SiO₂ with 4.1 OH per nm², by heat", "what_changes": "the inhibitor"}], "method": {"slab": "The slab was cut from a glass that the learned potential PET-MAD-S 1.6 quenched from the melt, and that r²SCAN+rVV10 relaxed to zero stress. Its lower part is held, and the cut bonds there are capped with H or OH. That potential chose which silanols to condense, and annealed the top, and r²SCAN+rVV10 then chose among several forms. It carries a layer of SiC₈H₁₁O₂ from SiPh(OMe)₃, held by Si–O bonds, in place of some of the face's H (SiPh(OMe)₃ + H* → SiC₈H₁₁O₂* + CH₄O), with 3 in the cell, or 2.1 per nm². Learned potentials proposed that packing, and it's full by our own criterion. For each sort of loss up to three molecules were tried, from the half that the potential finds better held (or the nearest pairs, for a disulfide), and the easiest is given. A weaker one may go sooner, and the last ones later. For this record DFT relaxed all but the 34 held atoms of the slab's 164 (Si₃₂C₂₄H₄₂O₆₆), in a periodic cell of 12.05 by 12.04 Å at 91° (1.45 nm²) that is 32.5 Å high.", "dft": "Plane-wave PAW DFT, with a cutoff of 540 eV (around which the plane waves fade out), the Γ point alone, Gaussian smearing of 0.01 eV and a dipole correction. Each gas is one molecule in a box, at the same cutoff. Structures were converged on r²SCAN+rVV10's own forces, to 0.03 eV/Å unless a doubt says otherwise, by our optimiser, in which a learned potential only chooses the next point. Each energy is then a single point with a search for lower electronic states, magnetic ones included. The values in HSE06-D3(BJ), optB88-vdW, rev-vdW-DF2 and ωB97M-V are such single points on r²SCAN+rVV10's structures, and not those methods' own minima or saddles.", "search_for_reactions": "The sorts of reaction were chosen by rule, from the molecule's groups and the face's sites. Each was searched with the potential PET-MAD (PET-MAD-S 1.6, learned from r²SCAN without spin), with D3(BJ) added, from many conformers at a few sites of each kind, by climbing from half-made bonds and by driving them. DFT followed the likeliest paths of the likeliest sorts, going by their tops and by how firmly their products are held. A product is its own path's, and a lower one may lie at another site. A saddle has a negative curvature in DFT, and was followed down on both sides. No barrier was searched for between the layer and a path's own start. A lower path, or another reaction altogether, may exist.", "warnings": "The optimiser's points go through the program's interface for dynamics, which can warn of a trajectory's energy whenever the search jumps to an unrelated structure. A real change of electronic state at a given structure shows against its single point, and is then listed as a doubt.", "states": "All of these are r²SCAN+rVV10's, unless a key names another method. An atom's number is its place in the cell, and a bonded neighbour is any atom within about 1.3 times the sum of the covalent radii, which at a saddle can be a mere contact. Energies count from the surface before the step, with any arriving gas far away. An imaginary wavenumber is from DFT's curvature along a direction that the optimiser's model gave, so its size is a lower limit. A slab's gap and edges are those of the whole thin slab at its k-points, surface states and underside included, so they aren't the material's own. Where a molecule has no bound empty level, its LUMO is a state of its box. The dipole is the whole cell's, and is positive where its positive end is on top. Lists of vibrations hold the other atoms still, and so can give a smaller imaginary one. Positions are those of the molecule and the atoms that hold it, with the vacuum along +z."}, "known_errors": ["This method's transition states missed our check against measurements: r²SCAN+rVV10 put 18 of 19, mostly of small molecules on silicon and metals, lower against the gas than experiments do, and was off by 0.38 eV on average (76% of their mean size, or 3.7 decades in a rate at 250 °C), and rev-vdW-DF2 by 0.30 eV (59%). A second check judged r²SCAN+rVV10's mean errors by pass marks that we fixed beforehand. Its measurements are mostly of small molecules, and its desorptions mostly of weakly bound ones, near 200 K. The 55 free-energy barriers to desorption from metals were 22% off, mostly too high, which passes, but is no better than guessing one value for all (rev-vdW-DF2 was 30% off, mostly too low, and misses). Without Au and Ag r²SCAN+rVV10's error is 32%, which would miss. The 31 on bare oxides and graphite were 18% off, which passes (rev-vdW-DF2 was 29% off, and misses). The 20 prefactors of desorption were 1.5 decades off, mostly too high, which only just passes, but is no better than guessing one value for all. The 16 free-energy barriers to a first reaction on metals were 26% off, mostly too low, which misses (rev-vdW-DF2 was 26% off, mostly too low, and misses). The 14 free-energy barriers to a layer's decomposition on metals were 51% off, mostly too high, which misses, and is no better than guessing one value for all (rev-vdW-DF2 was 50% off, and misses). The worst was four times too high, in a perfect layer that left its fragments no free site, and 3 more layers gave no value. The 10 chances that a precursor reacts at a collision were 4.2 decades off, too high in 8, which misses, and is no better than guessing one value for all (rev-vdW-DF2 was 4.0 decades off, too high in 8, and misses). About half of those references are our estimates from the dose that saturates a face, whereas the calculation is for its best site. The 12 chances that H₂ or CH₄ reacts at a collision with a metal were 1.6 decades off, too high in 12, which passes (rev-vdW-DF2 was 1.0 decades off, too high in 10, and passes). The 43 full layers' densities were 27% off, which misses. On metals the outcome was right for 42 of 43 molecules that react on heating, and 18 of 27 that leave whole, which misses. Another 5 of its slowest cases hadn't ended. No rate was checked for a precursor of Mo, Ru or Hf, on a native oxide, or for any precursor on a layer.", "Outside the rates, energies are electronic ones, extrapolated to no smearing, with no zero-point, thermal or entropy terms and no spin–orbit coupling. They hold for this slab and coverage, and the slab's size wasn't varied for this case.", "The layer is one small, perfect patch, and its neighbours' rearranging adds noise to every energy. A molecule beside a gap, a step or an earlier loss may go much sooner. One that has made further bonds to the face or to its neighbours, which this layer leaves out, may go much later.", "These are calculated steps on ideal slabs, and no forecast of whether or where a film grows, even where the methods agree. A rule that we built on such steps called 22 of 50 published cases of selective deposition rightly (44%), where always saying “no selectivity” gets 25.", "The SiO₂ slab isn't in its lowest form. The values here count from the slab as it was prepared, unless they say otherwise."], "doubts": ["This is one patch of 1.5 nm² of one glass, whose sites differ from each other and from other patches'. It has strained small rings, and hollows about 5 Å deep.", "Some of these results are doubtful; see the notes after them."], "reactions": [{"sort": "loss of its tail with a proton of the face's", "equation": "C₈H₁₁O₂Si* + H* → C₆H₆ + C₂H₆O₂Si*", "reacting_bonds": {"where_the_path's_search_began": "with the proton of an OH bonded to one Si, for the second molecule that was tried", "bonds_to_form": ["H97–C105"], "bonds_to_break": ["Si99–C105", "O96–H97"], "pairs_that_the_search_drew_together": ["Si99–O96"]}, "outcome": "One saddle was found on the path.", "values": [{"quantity": "energy of the highest saddle, from the surface before it", "eV": {"r²SCAN+rVV10": 1.72, "HSE06-D3(BJ)": 1.93, "optB88-vdW": 1.67, "rev-vdW-DF2": 1.67, "ωB97M-V": 1.82}, "agreement": "The slab's 5 methods with dispersion agree on the sign, and span 0.26 eV, or 15% of r²SCAN+rVV10's value."}, {"quantity": "reaction energy with all the products on the surface, from the surface before it", "eV": {"r²SCAN+rVV10": -0.96, "HSE06-D3(BJ)": -0.85, "optB88-vdW": -0.85, "rev-vdW-DF2": -0.86, "ωB97M-V": -0.95}, "agreement": "The slab's 5 methods with dispersion agree on the sign, and span 0.11 eV, or 11% of r²SCAN+rVV10's value."}, {"quantity": "reaction energy with the by-product in the gas, from the surface before it", "eV": {"r²SCAN+rVV10": -0.49, "HSE06-D3(BJ)": -0.34, "optB88-vdW": -0.24, "rev-vdW-DF2": -0.43, "ωB97M-V": -0.43}, "agreement": "The slab's 5 methods with dispersion agree on the sign, and span 0.25 eV, or 51% of r²SCAN+rVV10's value."}, {"quantity": "desorption energy of the by-product, which includes the surface's relaxation afterwards, with no barrier searched for", "eV": {"r²SCAN+rVV10": 0.47, "HSE06-D3(BJ)": 0.51, "optB88-vdW": 0.61, "rev-vdW-DF2": 0.43, "ωB97M-V": 0.52}, "agreement": "The slab's 5 methods with dispersion agree on the sign, and span 0.18 eV, or 38% of r²SCAN+rVV10's value."}], "states": [{"state": "the path's start", "is": "a minimum", "energy_eV": 0.21, "lengths_Å": {"H97–C105": 2.58, "Si99–C105": 1.85, "O96–H97": 0.96, "Si99–O96": 3.1}}, {"state": "the saddle", "is": "a saddle", "energy_eV": 1.72, "lengths_Å": {"H97–C105": 1.09, "Si99–C105": 2.11, "O96–H97": 1.92, "Si99–O96": 2.53}, "angles_deg": {"Si99–C105–H97": 87, "O96–H97–C105": 132}, "imaginary_wavenumber_per_cm": 116, "bonded_neighbours_Å": {"O96": "Si74 1.58", "H97": "C105 1.09", "Si99": "O93 1.60, O117 1.61, O112 1.63, C105 2.11", "C105": "H97 1.09, C100 1.42, C104 1.42, Si99 2.11"}, "bader_charges_e": {"O96": -1.56, "H97": 0.2, "Si99": 3.21, "C105": -0.45}, "gap_eV": {"r²SCAN+rVV10": 2.9, "HSE06-D3(BJ)": 3.74}, "dipole_e_Å": 0.57}, {"state": "the path's end", "is": "a minimum", "energy_eV": -0.96, "lengths_Å": {"H97–C105": 1.08, "Si99–C105": 4.33, "O96–H97": 4.01, "Si99–O96": 1.63}, "bonded_neighbours_Å": {"O96": "Si74 1.60, Si99 1.63", "H97": "C105 1.08", "Si99": "O112 1.61, O117 1.61, O96 1.63, O93 1.63", "C105": "H97 1.08, C100 1.39, C104 1.39"}, "bader_charges_e": {"O96": -1.68, "H97": 0.03, "Si99": 3.34, "C105": -0.02}, "gap_eV": {"r²SCAN+rVV10": 4.61, "HSE06-D3(BJ)": 5.28}, "dipole_e_Å": -0.15}, {"state": "the surface after the step", "is": "a minimum", "lengths_Å": {"Si99–O96": 1.63}, "bonded_neighbours_Å": {"O96": "Si74 1.60, Si99 1.63", "Si99": "O112 1.61, O117 1.61, O96 1.63, O93 1.63"}, "bader_charges_e": {"O96": -1.68, "Si99": 3.34}, "gap_eV": {"r²SCAN+rVV10": 4.87, "HSE06-D3(BJ)": 5.6}, "band_edges_from_the_vacuum_eV": {"r²SCAN+rVV10": {"highest_filled": -6.35, "lowest_empty": -1.48}, "HSE06-D3(BJ)": {"highest_filled": -6.77, "lowest_empty": -1.17}}, "dipole_e_Å": -0.1}, {"state": "the leaving gas", "is": "a molecule of C₆H₆", "lengths_Å": {"H97–C105": 1.08}, "bonded_neighbours_Å": {"H97": "C105 1.08", "C105": "H97 1.08, C104 1.39, C100 1.39"}, "bader_charges_e": {"H97": 0.01, "C105": -0.01}, "homo_lumo_gap_eV": {"r²SCAN+rVV10": 5.53, "HSE06-D3(BJ)": 6.27}}], "vibrations_at_its_top": {"method": "r²SCAN+rVV10, harmonic, with imaginary wavenumbers written as negative", "moving_atoms": "C7H9O3Si", "zero_point_energy_less_the_reactants_eV": -0.02, "wavenumbers_per_cm": [3204, 3184, 3182, 3171, 3163, 3120, 3084, 3020, 2997, 1620, 1591, 1496, 1495, 1492, 1486, 1468, 1386, 1371, 1201, 1196, 1194, 1170, 1166, 1098, 1063, 1046, 1038, 1024, 1011, 1005, 981, 975, 915, 868, 848, 770, 752, 749, 694, 619, 608, 481, 420, 409, 404, 371, 362, 350, 285, 258, 224, 197, 149, 124, 113, 111, 97, 65, 51, -38]}, "positions_Å": {"the saddle": "Si74 7.34 1.96 14.85; O93 7.40 5.74 15.56; O96 7.57 3.00 16.00; H97 7.24 3.87 17.68; Si99 6.05 5.02 16.04; C100 5.16 3.76 18.22; C101 4.13 4.34 18.94; C102 4.33 5.57 19.55; C103 5.56 6.24 19.46; C104 6.58 5.68 18.72; C105 6.39 4.45 18.05; H106 5.03 2.81 17.72; H107 3.17 3.84 19.02; H108 3.52 6.03 20.11; H109 5.69 7.19 19.95; H110 7.54 6.19 18.63; O112 4.99 6.24 16.23; O117 5.22 3.90 15.24", "the surface after the step": "Si74 7.36 1.94 14.82; O93 7.42 5.53 15.59; O96 7.25 2.93 16.07; Si99 6.56 4.38 16.35; O112 6.60 4.56 17.95; O117 5.03 4.45 15.84"}}, {"sort": "leaving with a proton of the face's", "equation": "C₈H₁₁O₃Si* + H* → C₈H₁₂O₃Si", "reacting_bonds": {"where_the_path's_search_began": "with the proton of an OH bonded to one Si, for the first molecule that was tried", "bonds_to_form": ["H95–O98", "O94–Si79"], "bonds_to_break": ["O94–H95", "O98–Si79"]}, "outcome": "Two saddles were found on the path.", "reference": "Its energies count from another form of the surface, 0.06 eV below the prepared one in r²SCAN+rVV10.", "values": [{"quantity": "energy of the highest saddle, from the surface before it", "eV": {"r²SCAN+rVV10": 1.75, "HSE06-D3(BJ)": 1.7, "optB88-vdW": 1.64, "rev-vdW-DF2": 1.59, "ωB97M-V": 1.8}, "agreement": "The slab's 5 methods with dispersion agree on the sign, and span 0.21 eV, or 12% of r²SCAN+rVV10's value."}, {"quantity": "reaction energy with all the products on the surface, from the surface before it", "eV": {"r²SCAN+rVV10": 1.74, "HSE06-D3(BJ)": 1.69, "optB88-vdW": 1.62, "rev-vdW-DF2": 1.59, "ωB97M-V": 1.72}, "agreement": "The slab's 5 methods with dispersion agree on the sign, and span 0.15 eV, or 9% of r²SCAN+rVV10's value."}, {"quantity": "reaction energy with the by-product in the gas, from the surface before it", "eV": {"r²SCAN+rVV10": 2.9, "HSE06-D3(BJ)": 2.93, "optB88-vdW": 3.08, "rev-vdW-DF2": 2.61, "ωB97M-V": 3.01}, "agreement": "The slab's 5 methods with dispersion agree on the sign, and span 0.47 eV, or 16% of r²SCAN+rVV10's value."}, {"quantity": "desorption energy of the by-product, which includes the surface's relaxation afterwards, with no barrier searched for", "eV": {"r²SCAN+rVV10": 1.17, "HSE06-D3(BJ)": 1.24, "optB88-vdW": 1.46, "rev-vdW-DF2": 1.03, "ωB97M-V": 1.29}, "agreement": "The slab's 5 methods with dispersion agree on the sign, and span 0.43 eV, or 37% of r²SCAN+rVV10's value."}], "notes": ["The search met a form of the surface 0.06 eV below the one that it began from, and energies count from the lower. A state that doesn't share that form may be too high by about as much."], "states": [{"state": "saddle 1", "is": "a saddle", "energy_eV": 1.75, "lengths_Å": {"H95–O98": 1.04, "O94–Si79": 2.01, "O94–H95": 1.5, "O98–Si79": 1.77}, "angles_deg": {"O94–H95–O98": 125, "Si79–O98–H95": 91, "H95–O94–Si79": 71, "O98–Si79–O94": 73}, "imaginary_wavenumber_per_cm": 309, "bonded_neighbours_Å": {"Si79": "O68 1.65, O70 1.65, O80 1.69, O98 1.77, O94 2.01, Si72 2.49", "O94": "Si72 1.61, Si79 2.01", "H95": "O98 1.04", "O98": "H95 1.04, Si121 1.70, Si79 1.77"}, "bader_charges_e": {"Si79": 3.33, "O94": -1.59, "H95": 0.68, "O98": -1.57}, "gap_eV": {"r²SCAN+rVV10": 4.74, "HSE06-D3(BJ)": 5.52}, "dipole_e_Å": 0.28}, {"state": "the path's end", "is": "a minimum", "energy_eV": 1.74, "lengths_Å": {"H95–O98": 0.97, "O94–Si79": 1.67, "O94–H95": 2.0, "O98–Si79": 2.81}, "bonded_neighbours_Å": {"Si79": "O68 1.63, O80 1.63, O70 1.66, O94 1.67, Si72 2.35", "O94": "Si72 1.66, Si79 1.67", "H95": "O98 0.97", "O98": "H95 0.97, Si121 1.64"}, "bader_charges_e": {"Si79": 3.31, "O94": -1.66, "H95": 0.63, "O98": -1.46}, "gap_eV": {"r²SCAN+rVV10": 4.79, "HSE06-D3(BJ)": 5.58}, "dipole_e_Å": 0.0, "other_bonds_since_the_reactants": "Si72–Si79 formed"}, {"state": "the surface after the step", "is": "a minimum", "lengths_Å": {"O94–Si79": 1.66}, "bonded_neighbours_Å": {"Si79": "O80 1.64, O68 1.64, O94 1.66, O70 1.66, Si72 2.33", "O94": "Si79 1.66, Si72 1.66"}, "bader_charges_e": {"Si79": 3.31, "O94": -1.65}, "gap_eV": {"r²SCAN+rVV10": 4.81, "HSE06-D3(BJ)": 5.48}, "band_edges_from_the_vacuum_eV": {"r²SCAN+rVV10": {"highest_filled": -6.46, "lowest_empty": -1.65}, "HSE06-D3(BJ)": {"highest_filled": -6.88, "lowest_empty": -1.4}}, "dipole_e_Å": -0.26, "other_bonds_since_the_reactants": "Si72–Si79 formed"}]}], "rates": {"about": "Rates are by transition-state theory, from each named method's energies on r²SCAN+rVV10's structures, with a value for each temperature. The spread is the range of the methods' logarithms. rev-vdW-DF2 and optB88-vdW are close kin, so their agreement shows little. Gases are ideal, with their translation, rigid rotation, symmetry number and spin. Calculated vibrations are r²SCAN+rVV10's harmonic ones, of the whole molecule and of the surface's light atoms that it engages. A small imaginary one counts as real, and any under 50 cm⁻¹ is raised to that. Estimated vibrations come from a rule of ours, which turns a gas's rigid motions into soft vibrations and is fitted to calculated ones, so their prefactors are only typical ones. On 919 calculated states, most of them outside that fit, it misses the free energy's thermal part by 12% on average (about 13-fold in a rate at 280 °C), and by far more with bulky ligands, so it's shifted to match a like calculated state where there is one. Every site is taken to cover 0.2 nm², to match the calculated one, to ignore its neighbours and to trap each molecule that strikes it while it's empty. Desorption follows from that by detailed balance. “At once” marks a constant over kT/h, about 10¹³ s⁻¹, where this theory fails and no spread is given. A reaction's rate is how fast an unreacted site is converted for good, if that were its only reaction. A layer's group that leaves as a molecule counts as lost only once it's in the gas. Tunnelling, other conformers and a weakly bound molecule's free gliding are left out, so the spread isn't the whole error. These are single steps on an ideal face, and not rates of growth.", "celsius": [150, 250, 350, 450], "reactions": [{"equation": "C₈H₁₁O₂Si* + H* → C₆H₆ + C₂H₆O₂Si*", "vibrations": "calculated", "over_its_transition_state": {"log10_prefactor_per_second_at_250_C": 12.5, "arrhenius_activation_energy_eV_at_250_C": {"r²SCAN+rVV10": 1.72, "rev-vdW-DF2": 1.66, "optB88-vdW": 1.66, "HSE06-D3(BJ)": 1.92, "ωB97M-V": 1.81}, "log10_rate_constant_per_second": {"r²SCAN+rVV10": [-8.0, -4.1, -1.4, 0.5], "rev-vdW-DF2": [-7.3, -3.5, -1.0, 0.9], "optB88-vdW": [-7.3, -3.5, -0.9, 0.9], "HSE06-D3(BJ)": [-10.4, -6.0, -3.1, -0.9], "ωB97M-V": [-9.1, -5.0, -2.2, -0.1], "spread": [3.1, 2.5, 2.2, 1.8]}}, "log10_reverse_rate_constant_per_second": {"r²SCAN+rVV10": [-20.5, -14.5, -10.3, -7.4], "rev-vdW-DF2": [-18.7, -13.0, -9.1, -6.3], "optB88-vdW": [-18.6, -12.9, -9.0, -6.2], "HSE06-D3(BJ)": [-21.7, -15.4, -11.2, -8.1], "ωB97M-V": [-21.5, -15.3, -11.1, -8.0], "spread": [3.1, 2.5, 2.2, 1.9]}, "desorption_of_its_by_product": {"log10_prefactor_per_second_at_250_C": 14.9, "arrhenius_activation_energy_eV_at_250_C": {"r²SCAN+rVV10": 0.35, "rev-vdW-DF2": 0.32, "optB88-vdW": 0.5, "HSE06-D3(BJ)": 0.4, "ωB97M-V": 0.4}, "log10_rate_constant_per_second": {"r²SCAN+rVV10": [10.7, 11.5, 12.0, 12.4], "rev-vdW-DF2": [11.1, 11.8, 12.3, 12.6], "optB88-vdW": [8.9, 10.1, 10.8, 11.4], "HSE06-D3(BJ)": [10.2, 11.1, 11.7, 12.1], "ωB97M-V": [10.1, 11.0, 11.6, 12.1], "spread": [2.2, 1.7, 1.5, 1.2]}}, "log10_rate_per_site_per_second_if_it_were_the_only_reaction": {"r²SCAN+rVV10": [-8.0, -4.1, -1.4, 0.5], "rev-vdW-DF2": [-7.3, -3.5, -1.0, 0.9], "optB88-vdW": [-7.3, -3.5, -0.9, 0.9], "HSE06-D3(BJ)": [-10.4, -6.0, -3.1, -0.9], "ωB97M-V": [-9.1, -5.0, -2.2, -0.1], "spread": [3.1, 2.5, 2.2, 1.8]}}, {"equation": "C₈H₁₁O₃Si* + H* → C₈H₁₂O₃Si", "vibrations": "estimated", "over_its_transition_state": {"log10_prefactor_per_second_at_250_C": 12.5, "log10_rate_constant_per_second": {"r²SCAN+rVV10": [-8.3, -4.3, -1.6, 0.3], "rev-vdW-DF2": [-6.4, -2.8, -0.3, 1.4], "optB88-vdW": [-7.0, -3.3, -0.7, 1.1], "HSE06-D3(BJ)": [-7.7, -3.9, -1.2, 0.7], "ωB97M-V": [-8.8, -4.8, -2.0, 0.0], "spread": [2.4, 2.0, 1.7, 1.4]}}, "log10_rate_per_site_per_second_if_it_were_the_only_reaction": {"r²SCAN+rVV10": [-14.0, -7.7, -3.4, -0.4], "rev-vdW-DF2": [-10.6, -4.9, -1.1, 1.3], "optB88-vdW": [-16.2, -9.4, -4.8, -1.5], "HSE06-D3(BJ)": [-14.4, -8.0, -3.6, -0.5], "ωB97M-V": [-15.3, -8.7, -4.3, -1.1], "spread": [5.6, 4.5, 3.7, 2.8]}}]}, "notes_on_the_results": {"doubts": ["The layer is crowded, in that its weakest molecule gains 0.4 eV less than a lone one in r²SCAN+rVV10. Any one molecule's loss can relieve that, so a fast loss may only thin the layer."]}, "run_times": ["r²SCAN+rVV10 relaxation, with the learned potential PET-MAD choosing the steps, 5 runs (140 to 164 atoms): 96 to 214 s each on 16 vCPUs (AMD EPYC, Intel Xeon).", "r²SCAN+rVV10 single point, with a search for lower electronic states, 14 runs (140 to 164 atoms): 88 to 559 s each on 16 vCPUs (AMD EPYC, Intel Xeon).", "search for the step's paths with the learned potential PET-MAD and D3(BJ), 2 runs (164 atoms): 6,077 to 12,946 s each on 32 vCPUs (AMD EPYC).", "r²SCAN+rVV10 search for saddles and their ends in the DFT code, with the learned potential PET-MAD choosing the steps, 2 runs (164 atoms): 1,904 to 2,230 s each on 16 vCPUs (AMD EPYC, Intel Xeon).", "r²SCAN+rVV10 relaxation of a molecule in the DFT code, with the learned potential PET-MAD choosing the steps (12 atoms): 82 s on 8 vCPUs (Intel Xeon).", "r²SCAN+rVV10 single point of a molecule in the DFT code, with a search for lower electronic states (12 atoms): 104 s on 8 vCPUs (Intel Xeon).", "rev-vdW-DF2 single point of a molecule in the DFT code, with a search for lower electronic states (12 atoms): 21 s on 8 vCPUs (AMD EPYC).", "optB88-vdW single point of a molecule in the DFT code, with a search for lower electronic states (12 atoms): 23 s on 8 vCPUs (AMD EPYC).", "HSE06-D3(BJ) single point of a molecule in the DFT code, with a search for lower electronic states (12 atoms): 28 s on 8 vCPUs (AMD EPYC).", "ωB97M-V single point of a molecule in the DFT code, with a search for lower electronic states (12 atoms): 71 s on 8 vCPUs (AMD EPYC).", "rev-vdW-DF2 single point, with a search for lower electronic states, 2 runs (164 atoms): 39 to 79 s each on 16 vCPUs (AMD EPYC, Intel Xeon).", "optB88-vdW single point, with a search for lower electronic states, 2 runs (164 atoms): 48 to 102 s each on 16 vCPUs (AMD EPYC, Intel Xeon).", "HSE06-D3(BJ) single point, with a search for lower electronic states, 2 runs (164 atoms): 253 to 276 s each on 16 vCPUs (AMD EPYC, Intel Xeon).", "ωB97M-V single point, with a search for lower electronic states, 2 runs (164 atoms): 555 to 1,629 s each on 16 vCPUs (AMD EPYC, Intel Xeon).", "rev-vdW-DF2 single points on 3 structures in the DFT code, with a search for lower electronic states (164 atoms): 139 s on 16 vCPUs (AMD EPYC).", "optB88-vdW single points on 3 structures in the DFT code, with a search for lower electronic states (164 atoms): 130 s on 16 vCPUs (AMD EPYC).", "HSE06-D3(BJ) single points on 3 structures in the DFT code, with a search for lower electronic states (164 atoms): 773 s on 16 vCPUs (AMD EPYC).", "ωB97M-V single points on 3 structures in the DFT code, with a search for lower electronic states (164 atoms): 2,052 s on 16 vCPUs (AMD EPYC).", "r²SCAN+rVV10 relaxation of a molecule in the DFT code, with the learned potential PET-MAD choosing the steps (24 atoms): 39 s on 16 vCPUs (AMD EPYC).", "r²SCAN+rVV10 single point of a molecule in the DFT code, with a search for lower electronic states (24 atoms): 49 s on 16 vCPUs (AMD EPYC).", "rev-vdW-DF2 single point of a molecule in the DFT code, with a search for lower electronic states (24 atoms): 21 s on 16 vCPUs (AMD EPYC).", "optB88-vdW single point of a molecule in the DFT code, with a search for lower electronic states (24 atoms): 22 s on 16 vCPUs (AMD EPYC).", "HSE06-D3(BJ) single point of a molecule in the DFT code, with a search for lower electronic states (24 atoms): 34 s on 16 vCPUs (AMD EPYC).", "ωB97M-V single point of a molecule in the DFT code, with a search for lower electronic states (24 atoms): 115 s on 16 vCPUs (AMD EPYC).", "rev-vdW-DF2 single points on 4 structures in the DFT code, with a search for lower electronic states (164 atoms): 312 s on 16 vCPUs (Intel Xeon).", "optB88-vdW single points on 4 structures in the DFT code, with a search for lower electronic states (164 atoms): 449 s on 16 vCPUs (Intel Xeon).", "HSE06-D3(BJ) single points on 4 structures in the DFT code, with a search for lower electronic states (164 atoms): 967 s on 16 vCPUs (AMD EPYC).", "ωB97M-V single points on 4 structures in the DFT code, with a search for lower electronic states (164 atoms): 4,086 s on 16 vCPUs (Intel Xeon).", "r²SCAN+rVV10 force constants by finite differences in the DFT code, 7 runs (152 to 164 atoms): 129 to 1,685 s each on 16 vCPUs (AMD EPYC, Intel Xeon).", "r²SCAN+rVV10 force constants by finite differences in the DFT code (12 atoms): 320 s on 8 vCPUs (AMD EPYC)."]}